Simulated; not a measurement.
{"formula": "BaSb2", "space_group": "Pc", "property": "Mössbauer parameters", "of": {"nucleus": "121Sb"}, "method": {"name": "r²SCAN+rVV10", "program": "dft", "known_error": "In our tests its isomer shifts missed 16 measured ones by 0.5 mm/s on average, and its quadrupole couplings missed 83 measured ones of various elements, three of them Sb's, by 10% in the median."}, "notes": ["The parameters are for atoms at rest. Velocities are for the γ ray of 37.13 keV. The coupling is eQVzz, for the ground level's tabulated quadrupole moment Q of −543 mb (Stone, IAEA, INDC(NDS)-0833, 2021). A site's number counts its element's sites in the structure's order.", "The isomer shift is against InSb, from the density at the nucleus by a straight line that is fitted to the measured shifts of 16 sites. In our tests that line put InSb itself at +0.47 mm/s, and not at zero. How well it ranks similar crystals hasn't been tested.", "Spin–orbit coupling is left out, which can move the gradients at and beside Sb. In our tests it moved some heavy elements' by next to nothing, and Bi's in Bi₂Se₃ by over half.", "Where the asymmetry is near 1, the signs and Vzz's axis say little."], "caution": "The crystal's structure or ground state is in some doubt; see the notes after the results.", "values": {"sites": {"Sb1": {"isomer_shift_mm_per_s": -0.68, "quadrupole_coupling_mm_per_s": 18.37, "Vzz_1e21_V_per_m2": -41.9, "asymmetry": 0.64, "Vzz_axis": "at 88° to its shortest bond (to Sb)"}, "Sb2": {"isomer_shift_mm_per_s": -0.64, "quadrupole_coupling_mm_per_s": 18.02, "Vzz_1e21_V_per_m2": -41.1, "asymmetry": 0.37, "Vzz_axis": "at 88° to its shortest bond (to Sb)"}, "Sb3": {"isomer_shift_mm_per_s": -0.22, "quadrupole_coupling_mm_per_s": 13.98, "Vzz_1e21_V_per_m2": -31.9, "asymmetry": 0.84, "Vzz_axis": "at 88° to its shortest bond (to Sb)"}, "Sb4": {"isomer_shift_mm_per_s": -1.56, "quadrupole_coupling_mm_per_s": 17.33, "Vzz_1e21_V_per_m2": -39.5, "asymmetry": 0.41, "Vzz_axis": "at 82° to its shortest bond (to Sb)"}, "Sb5": {"isomer_shift_mm_per_s": -0.97, "quadrupole_coupling_mm_per_s": 17.13, "Vzz_1e21_V_per_m2": -39.1, "asymmetry": 0.24, "Vzz_axis": "at 87° to its shortest bond (to Sb)"}, "Sb6": {"isomer_shift_mm_per_s": -0.66, "quadrupole_coupling_mm_per_s": 17.74, "Vzz_1e21_V_per_m2": -40.5, "asymmetry": 0.43, "Vzz_axis": "at 90° to its shortest bond (to Sb)"}}, "mean_isomer_shift_mm_per_s": -0.79}, "structure": {"cell": {"a": 7.076, "b": 13.582, "c": 8.783, "beta": 128.5}, "sites": [["Ba", "2a", 0, 0.0705, 0], ["Ba", "2a", 0.305, 0.2165, 0.6606], ["Ba", "2a", 0.6082, 0.4301, 0.212], ["Sb", "2a", 0.0335, 0.3955, 0.7437], ["Sb", "2a", 0.1974, 0.4053, 0.3285], ["Sb", "2a", 0.4582, 0.0039, 0.9805], ["Sb", "2a", 0.6985, 0.1709, 0.5193], ["Sb", "2a", 0.737, 0.1684, 0.2057], ["Sb", "2a", 0.8619, 0.3327, 0.9495]], "relaxed_in": "r²SCAN+rVV10", "starting_structure": "a guess, made by putting other elements into another crystal's structure, and relaxing or resizing it with learned potentials"}, "ground_state": {"method": "r²SCAN+rVV10", "program": "dft", "energy_above_hull_meV_per_atom": 48, "magnetic_order": "none"}, "notes_on_the_results": {"notes": ["By Löwdin's projections, Sb1's valence shell holds 1.63 s and 3.50 p electrons, of which the p orbital along the axis of Vzz holds 1.48 electrons, and the two across it 1.01 each on average; Sb2's valence shell holds 1.63 s and 3.48 p electrons, of which the p orbital along the axis of Vzz holds 1.47 electrons, and the two across it 1.00 each on average; Sb6's valence shell holds 1.63 s and 3.46 p electrons, of which the p orbital along the axis of Vzz holds 1.47 electrons, and the two across it 0.99 each on average. These counts move charge from anions to cations, so they compare only between sites with like neighbours, and to about 0.03 electron. In our tests such counts followed large changes of a gradient, but not always those of about 10%. In a few test crystals an s electron was worth about −19 mm/s of shift, and a p electron +1.", "The remaining notes are on the crystal's structure and ground state.", "The crystal lies 48 meV per atom above another structure of this formula, a measured one (COD 8100903) in space group P2_1/m.", "In r²SCAN+rVV10, a gap as narrow as this crystal's is often half the real one, or less."]}, "run_times": {"this_property": ["r²SCAN+rVV10 single point with electric field gradients (18 atoms, 72 k-points): 58 s on 16 vCPUs (Intel Xeon).", "r²SCAN+rVV10 single point (18 atoms, 72 k-points): 95 s on 16 vCPUs (Intel Xeon).", "Together these used 41 vCPU-minutes."]}}